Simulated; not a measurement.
{"formula": "AgInGa4", "space_group": "C2/m", "property": "relaxed structure and formation energy", "method": {"name": "r²SCAN", "program": "dft", "known_error": "On alloys and other crystals with few anions or none in our tests, it missed measured formation enthalpies by 0.05 eV per atom and volumes by 1.5% on average. Its competing phases and elements may have used any of our builds. Put on one zero, their energies agreed within 0.13 meV per atom in nine of ten, but about one magnetic run in fifty ended in another state."}, "notes": ["The hull is built from a list of measured and predicted phases of these elements, in the same method. Most of those were relaxed by a learned potential and then loosely by DFT, which in a few left the potential's cell as it was.", "In our tests the cohesive energies of 22 transition metals missed by 0.4 eV per atom on average, and a compound carries its elements' errors in proportion.", "The states at the Fermi level are averaged over about 0.1 eV.", "A label such as Ga1 counts that element's sites, in the structure's order.", "The formation energy is relative to fcc Ag, tetragonal In and α-Ga.", "Our list of phases has no other structure of this formula, so none was compared."], "values": {"formation_energy_eV_per_atom": 0.079, "energy_above_hull_meV_per_atom": 100, "cohesive_energy_eV_per_atom": 2.69, "band_gap_eV": 0.0, "states_at_fermi_level_per_eV_per_atom": 0.36, "unenhanced_sommerfeld_coefficient_mJ_per_K2_per_mol_of_atoms": 0.85, "density_g_per_cm3": 7.11, "volume_Å3_per_atom": 19.52, "magnetic_order": "none", "dimensions_of_bonding": 3, "is_polar": false, "nearest_neighbours_Å": {"Ga–Ga": 2.65, "Ag–Ga": 2.72, "In–Ga": 2.98}, "neighbours": {"Ag": "7 Ga at 2.72 to 2.99 Å, 1 Ag at 2.94 Å and 3 In (2 at 3.07 and 1 at 3.47 Å)", "In": "9 Ga at 2.98 to 3.42 Å and 3 Ag (2 at 3.07 and 1 at 3.47 Å)", "Ga1": "6 Ga at 2.65 to 3.01 Å, 2 Ag at 2.85 Å and 2 In at 3.08 Å", "Ga2": "8 Ga at 2.72 to 3.26 Å, 1 Ag at 2.75 Å and 3 In (1 at 3.36 and 2 at 3.42 Å)", "Ga3": "5 Ga at 2.67 to 2.97 Å, 2 Ag at 2.72 and 2.99 Å and 2 In at 2.98 and 3.11 Å"}, "shortest_distances_of_other_pairs_Å": {"In–In": 3.92}, "lowest_mixture_of_other_formulas": [{"formula": "Ga", "share_of_atoms": 0.667}, {"formula": "AgIn2", "space_group": "Fm-3m", "share_of_atoms": 0.2, "formation_energy_eV_per_atom": -0.066, "structure_is_by_analogy": true}, {"formula": "Ag3In", "space_group": "Pmmn", "share_of_atoms": 0.133, "formation_energy_eV_per_atom": -0.054, "structure_is_by_analogy": true}], "energy_above_that_mixture_meV_per_atom": 100}, "structure": {"cell": {"a": 12.872, "b": 5.66, "c": 6.546, "beta": 100.76}, "sites": [["Ag", "4i", 0.0795, 0, 0.3654], ["In", "4i", 0.332, 0, 0.6644], ["Ga", "4g", 0, 0.2655, 0], ["Ga", "4i", 0.2012, 0, 0.0628], ["Ga", "8j", 0.1262, 0.2621, 0.7186]], "relaxed_in": "r²SCAN", "before_relaxation": {"source": "a calculated one from the Alexandria database", "space_group": "C2/m", "cell": {"a": 12.833, "b": 5.834, "c": 6.674, "beta": 104.13}, "sites": [["Ag", "4i", 0.0887, 0, 0.36], ["In", "4i", 0.3191, 0, 0.6582], ["Ga", "4g", 0, 0.2679, 0], ["Ga", "4i", 0.2037, 0, 0.0503], ["Ga", "8j", 0.1111, 0.2712, 0.7044]]}}, "notes_on_the_results": {"notes": ["DFT reaches this structure both by itself and after a learned potential has taken the relaxation's first steps. No distortion of lower symmetry was looked for, except any that an order of spins or orbitals brings, so the crystal may be unstable against one.", "The AgIn₂ in the mixture lies 19 meV per atom below a measured form, which is in space group I4/mcm (COD 1509415).", "No moments survive from a start with parallel spins."]}, "run_times": {"relaxation_and_ground_state": ["The learned potential PET-MAD, first guess at the structure, which DFT may not use (12 atoms): 19 s on 4 vCPUs (AMD EPYC).", "r²SCAN single point, 3 runs (12 atoms): from 20 s to 26 s (both of those: 48 k-points, spin-polarised) on 4 vCPUs (Intel Xeon), summing to 70 s.", "r²SCAN single point, 2 runs (12 atoms): 8 s (162 k-points, spin-polarised, light settings) and 9 s (420 k-points) on 16 vCPUs (AMD EPYC).", "r²SCAN relaxation, 4 runs (12 atoms): from 14 s (72 k-points, 6 steps) to 29 s (420 k-points, 8 steps) on 16 vCPUs, summing to 81 s.", "r²SCAN single point with band energies (12 atoms, 192 k-points, bands at 287 k-points): 20 s on 16 vCPUs (Intel Xeon).", "Together these used 37 vCPU-minutes."]}}